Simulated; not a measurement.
{"series": "Si–Si + H₂O → Si–OH + H–Si, at the vacancy that O100 leaves in a stack of HfO₂/SiO₂ on Si(001), and in stacks of the same bonding, by the channel's share of Ge", "what_changes": "the channel's share of Ge", "about": "These values are gathered from the members' own records, and the series may have further members that aren't given here. A pair of members is compared in the methods that have both. The methods disagree on it if two put it in opposite orders, each by more than any stated margin, and it's otherwise too close to tell if one is within that margin. Signs are counted likewise. A percentage is null where the mean size is within the margin. Agreement between methods doesn't show that they're right.", "quantities": [{"quantity": "the barrier from the start, in eV", "methods_and_checks": ["Plane-wave PAW DFT, with waves that fade out about a cutoff of 510 eV and end at 561, the one k-point (¼, ¼, ¼) and 0.01 eV of Gaussian smearing. A learned potential proposed each route, and r²SCAN and HSE06 each relaxed its ends and its elastic band, unless a member's note says otherwise. The other hybrids are single points on HSE06's path, and the other functionals on r²SCAN's. Each member has its own lowest route, so the partner atoms can differ, as well as what the series changes. A route has a start and an end. Each is this route's own local minimum, with the reactants or the products side by side, and their lowest form can lie well under it. A site alone was relaxed once from the clean stack's structure, with no search for lower forms. Against 10 measured activation energies of H₂'s reaction with dangling bonds and of the H's loss, with zero-point terms, HSE06 was 0.35 eV off on average (16% of their size). That missed our marks, but beat predicting no change between like cases. The others' mean misses were: HISS 0.36 eV (17%), r²SCAN 0.39 eV (18%). At the Si and Ge of a channel, its barriers counted from H₂ in the gas were on average 0.33 eV too low (21%), and its energies to free an H atom 0.48 eV too high (18%). Some of the measured barriers count from H₂ dissolved in the oxide, which could move that first error by 0.1 eV (6%) either way. Those are all in Si, SiGe, SiC or SiO₂, and no other material's, passivant's or step's energy was checked."], "members": [{"member": "25%: a vacancy of O, with Si₀.₇₅Ge₀.₂₅", "HSE06": 0.67, "HISS": 0.82, "r²SCAN": 0.69, "r²SCAN+rVV10": 0.68, "RPBE": 0.54}, {"member": "50%: a vacancy of O, with Si₀.₅Ge₀.₅", "HSE06": 0.82, "HISS": 0.96, "r²SCAN": 0.81, "r²SCAN+rVV10": 0.81, "RPBE": 0.71}], "agreement": {"margin": 0.05, "all methods": {"on_each_member's_sign": {"agree": 2, "disagree": 0}, "on_each_pair's_order": {"agree": 1, "disagree": 0}}, "HISS against HSE06": {"on_each_member's_sign": {"agree": 2, "disagree": 0}, "on_each_pair's_order": {"agree": 1, "disagree": 0}, "mean_difference": 0.145, "mean_absolute_difference_as_percent_of_the_mean_size": 19.5, "mean_absolute_difference_in_changes_between_members_as_percent_of_their_mean_size": 6.7}, "r²SCAN against HSE06": {"on_each_member's_sign": {"agree": 2, "disagree": 0}, "on_each_pair's_order": {"agree": 1, "disagree": 0}, "mean_difference": 0.005, "mean_absolute_difference_as_percent_of_the_mean_size": 2.0, "mean_absolute_difference_in_changes_between_members_as_percent_of_their_mean_size": 20.0}, "r²SCAN+rVV10 against HSE06": {"on_each_member's_sign": {"agree": 2, "disagree": 0}, "on_each_pair's_order": {"agree": 1, "disagree": 0}, "mean_difference": 0.0, "mean_absolute_difference_as_percent_of_the_mean_size": 1.3, "mean_absolute_difference_in_changes_between_members_as_percent_of_their_mean_size": 13.3}, "RPBE against HSE06": {"on_each_member's_sign": {"agree": 2, "disagree": 0}, "on_each_pair's_order": {"agree": 1, "disagree": 0}, "mean_difference": -0.12, "mean_absolute_difference_as_percent_of_the_mean_size": 16.1, "mean_absolute_difference_in_changes_between_members_as_percent_of_their_mean_size": 13.3}}}, {"quantity": "the reverse barrier, in eV", "methods_and_checks": ["Plane-wave PAW DFT, with waves that fade out about a cutoff of 510 eV and end at 561, the one k-point (¼, ¼, ¼) and 0.01 eV of Gaussian smearing. A learned potential proposed each route, and r²SCAN and HSE06 each relaxed its ends and its elastic band, unless a member's note says otherwise. The other hybrids are single points on HSE06's path, and the other functionals on r²SCAN's. Each member has its own lowest route, so the partner atoms can differ, as well as what the series changes. A route has a start and an end. Each is this route's own local minimum, with the reactants or the products side by side, and their lowest form can lie well under it. A site alone was relaxed once from the clean stack's structure, with no search for lower forms. Against 10 measured activation energies of H₂'s reaction with dangling bonds and of the H's loss, with zero-point terms, HSE06 was 0.35 eV off on average (16% of their size). That missed our marks, but beat predicting no change between like cases. The others' mean misses were: HISS 0.36 eV (17%), r²SCAN 0.39 eV (18%). At the Si and Ge of a channel, its barriers counted from H₂ in the gas were on average 0.33 eV too low (21%), and its energies to free an H atom 0.48 eV too high (18%). Some of the measured barriers count from H₂ dissolved in the oxide, which could move that first error by 0.1 eV (6%) either way. Those are all in Si, SiGe, SiC or SiO₂, and no other material's, passivant's or step's energy was checked."], "members": [{"member": "25%: a vacancy of O, with Si₀.₇₅Ge₀.₂₅", "HSE06": 2.14, "HISS": 2.42, "r²SCAN": 2.17, "r²SCAN+rVV10": 2.14, "RPBE": 1.92}, {"member": "50%: a vacancy of O, with Si₀.₅Ge₀.₅", "HSE06": 2.1, "HISS": 2.38, "r²SCAN": 2.13, "r²SCAN+rVV10": 2.1, "RPBE": 1.88}], "agreement": {"margin": 0.05, "all methods": {"on_each_member's_sign": {"agree": 2, "disagree": 0}, "on_each_pair's_order": {"agree": 0, "disagree": 0, "too_close_to_tell": 1}}, "HISS against HSE06": {"on_each_member's_sign": {"agree": 2, "disagree": 0}, "on_each_pair's_order": {"agree": 0, "disagree": 0, "too_close_to_tell": 1}, "mean_difference": 0.28, "mean_absolute_difference_as_percent_of_the_mean_size": 13.2, "mean_absolute_difference_in_changes_between_members_as_percent_of_their_mean_size": null}, "r²SCAN against HSE06": {"on_each_member's_sign": {"agree": 2, "disagree": 0}, "on_each_pair's_order": {"agree": 0, "disagree": 0, "too_close_to_tell": 1}, "mean_difference": 0.03, "mean_absolute_difference_as_percent_of_the_mean_size": 1.4, "mean_absolute_difference_in_changes_between_members_as_percent_of_their_mean_size": null}, "r²SCAN+rVV10 against HSE06": {"on_each_member's_sign": {"agree": 2, "disagree": 0}, "on_each_pair's_order": {"agree": 0, "disagree": 0, "too_close_to_tell": 1}, "mean_difference": 0.0, "mean_absolute_difference_as_percent_of_the_mean_size": 0.0, "mean_absolute_difference_in_changes_between_members_as_percent_of_their_mean_size": null}, "RPBE against HSE06": {"on_each_member's_sign": {"agree": 2, "disagree": 0}, "on_each_pair's_order": {"agree": 0, "disagree": 0, "too_close_to_tell": 1}, "mean_difference": -0.22, "mean_absolute_difference_as_percent_of_the_mean_size": 10.4, "mean_absolute_difference_in_changes_between_members_as_percent_of_their_mean_size": null}}}, {"quantity": "the reaction energy, in eV", "methods_and_checks": ["Plane-wave PAW DFT, with waves that fade out about a cutoff of 510 eV and end at 561, the one k-point (¼, ¼, ¼) and 0.01 eV of Gaussian smearing. A learned potential proposed each route, and r²SCAN and HSE06 each relaxed its ends and its elastic band, unless a member's note says otherwise. The other hybrids are single points on HSE06's path, and the other functionals on r²SCAN's. Each member has its own lowest route, so the partner atoms can differ, as well as what the series changes. A route has a start and an end. Each is this route's own local minimum, with the reactants or the products side by side, and their lowest form can lie well under it. A site alone was relaxed once from the clean stack's structure, with no search for lower forms. Against 10 measured activation energies of H₂'s reaction with dangling bonds and of the H's loss, with zero-point terms, HSE06 was 0.35 eV off on average (16% of their size). That missed our marks, but beat predicting no change between like cases. The others' mean misses were: HISS 0.36 eV (17%), r²SCAN 0.39 eV (18%). At the Si and Ge of a channel, its barriers counted from H₂ in the gas were on average 0.33 eV too low (21%), and its energies to free an H atom 0.48 eV too high (18%). Some of the measured barriers count from H₂ dissolved in the oxide, which could move that first error by 0.1 eV (6%) either way. Those are all in Si, SiGe, SiC or SiO₂, and no other material's, passivant's or step's energy was checked."], "members": [{"member": "25%: a vacancy of O, with Si₀.₇₅Ge₀.₂₅", "HSE06": -1.47, "HISS": -1.59, "r²SCAN": -1.49, "r²SCAN+rVV10": -1.46, "RPBE": -1.38}, {"member": "50%: a vacancy of O, with Si₀.₅Ge₀.₅", "HSE06": -1.28, "HISS": -1.42, "r²SCAN": -1.32, "r²SCAN+rVV10": -1.29, "RPBE": -1.18}], "agreement": {"margin": 0.05, "all methods": {"on_each_member's_sign": {"agree": 2, "disagree": 0}, "on_each_pair's_order": {"agree": 1, "disagree": 0}}, "HISS against HSE06": {"on_each_member's_sign": {"agree": 2, "disagree": 0}, "on_each_pair's_order": {"agree": 1, "disagree": 0}, "mean_difference": -0.13, "mean_absolute_difference_as_percent_of_the_mean_size": 9.5, "mean_absolute_difference_in_changes_between_members_as_percent_of_their_mean_size": 10.5}, "r²SCAN against HSE06": {"on_each_member's_sign": {"agree": 2, "disagree": 0}, "on_each_pair's_order": {"agree": 1, "disagree": 0}, "mean_difference": -0.03, "mean_absolute_difference_as_percent_of_the_mean_size": 2.2, "mean_absolute_difference_in_changes_between_members_as_percent_of_their_mean_size": 10.5}, "r²SCAN+rVV10 against HSE06": {"on_each_member's_sign": {"agree": 2, "disagree": 0}, "on_each_pair's_order": {"agree": 1, "disagree": 0}, "mean_difference": 0.0, "mean_absolute_difference_as_percent_of_the_mean_size": 0.7, "mean_absolute_difference_in_changes_between_members_as_percent_of_their_mean_size": 10.5}, "RPBE against HSE06": {"on_each_member's_sign": {"agree": 2, "disagree": 0}, "on_each_pair's_order": {"agree": 1, "disagree": 0}, "mean_difference": 0.095, "mean_absolute_difference_as_percent_of_the_mean_size": 6.9, "mean_absolute_difference_in_changes_between_members_as_percent_of_their_mean_size": 5.3}}}, {"quantity": "the top's height over the separated reactants, with the site neutral, any molecule in the gas and any carrier at the band edge of the material that each member names, in eV", "methods_and_checks": ["Plane-wave PAW DFT, with waves that fade out about a cutoff of 510 eV and end at 561, the one k-point (¼, ¼, ¼) and 0.01 eV of Gaussian smearing. A learned potential proposed each route, and r²SCAN and HSE06 each relaxed its ends and its elastic band, unless a member's note says otherwise. The other hybrids are single points on HSE06's path, and the other functionals on r²SCAN's. Each member has its own lowest route, so the partner atoms can differ, as well as what the series changes. A route has a start and an end. Each is this route's own local minimum, with the reactants or the products side by side, and their lowest form can lie well under it. A site alone was relaxed once from the clean stack's structure, with no search for lower forms. Against 10 measured activation energies of H₂'s reaction with dangling bonds and of the H's loss, with zero-point terms, HSE06 was 0.35 eV off on average (16% of their size). That missed our marks, but beat predicting no change between like cases. The others' mean misses were: HISS 0.36 eV (17%), r²SCAN 0.39 eV (18%). At the Si and Ge of a channel, its barriers counted from H₂ in the gas were on average 0.33 eV too low (21%), and its energies to free an H atom 0.48 eV too high (18%). Some of the measured barriers count from H₂ dissolved in the oxide, which could move that first error by 0.1 eV (6%) either way. Those are all in Si, SiGe, SiC or SiO₂, and no other material's, passivant's or step's energy was checked."], "members": [{"member": "25%: a vacancy of O, with Si₀.₇₅Ge₀.₂₅", "HSE06": 0.71, "HISS": 0.8, "r²SCAN": 0.52, "r²SCAN+rVV10": 0.31, "RPBE": 1.0}, {"member": "50%: a vacancy of O, with Si₀.₅Ge₀.₅", "HSE06": 0.85, "HISS": 0.93, "r²SCAN": 0.64, "r²SCAN+rVV10": 0.43, "RPBE": 1.16}], "agreement": {"margin": 0.05, "all methods": {"on_each_member's_sign": {"agree": 2, "disagree": 0}, "on_each_pair's_order": {"agree": 1, "disagree": 0}}, "HISS against HSE06": {"on_each_member's_sign": {"agree": 2, "disagree": 0}, "on_each_pair's_order": {"agree": 1, "disagree": 0}, "mean_difference": 0.085, "mean_absolute_difference_as_percent_of_the_mean_size": 10.9, "mean_absolute_difference_in_changes_between_members_as_percent_of_their_mean_size": 7.1}, "r²SCAN against HSE06": {"on_each_member's_sign": {"agree": 2, "disagree": 0}, "on_each_pair's_order": {"agree": 1, "disagree": 0}, "mean_difference": -0.2, "mean_absolute_difference_as_percent_of_the_mean_size": 25.6, "mean_absolute_difference_in_changes_between_members_as_percent_of_their_mean_size": 14.3}, "r²SCAN+rVV10 against HSE06": {"on_each_member's_sign": {"agree": 2, "disagree": 0}, "on_each_pair's_order": {"agree": 1, "disagree": 0}, "mean_difference": -0.41, "mean_absolute_difference_as_percent_of_the_mean_size": 52.6, "mean_absolute_difference_in_changes_between_members_as_percent_of_their_mean_size": 14.3}, "RPBE against HSE06": {"on_each_member's_sign": {"agree": 2, "disagree": 0}, "on_each_pair's_order": {"agree": 1, "disagree": 0}, "mean_difference": 0.3, "mean_absolute_difference_as_percent_of_the_mean_size": 38.5, "mean_absolute_difference_in_changes_between_members_as_percent_of_their_mean_size": 14.3}}}]}